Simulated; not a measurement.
{"material": "GaN with Lu on 8.33% of the cation sites, as a (0001) film at -2% biaxial strain", "wanted": "its permittivity, stiffness and piezoelectric constants", "series": ["GaN with 4 X on cation sites, in a cell of 48 formula units, as a film at -2% strain: the element X changes", "GaN with 4 Lu on cation sites, in a cell of 48 formula units, as a film: the strain changes", "GaN with n Lu on cation sites, in a cell of 48 formula units, as a film at -2% strain: the number n changes"], "method": "Plane-wave PAW DFT in our DFT code, at 0 K, in a neutral periodic cell of 48 formula units, Ga44Lu4N48, with a smooth cutoff centred at 570 eV (510 in HSE06). Structures were searched with the learned potential PET-MAD, and relaxed on the forces of r²SCAN+rVV10. The cations are in one fixed quasi-random arrangement. The film is a bulk cell with no surfaces, whose plane is held at this strain from the same composition's stress-free wurtzite phase (positive is tensile). Its height is free. Values in r²SCAN, PBEsol and LDA are each relaxed again in that functional, on its own lattice. Gaps are between the last filled and the first empty level on four k-points that include Γ, after a search for lower electronic states, and HSE06's are on the r²SCAN+rVV10 structures. Optical permittivities and Born charges are by perturbation theory, on k-points that our DFT code refines. The ions' harmonic response, the stiffness and the Berry phases are by finite differences on a shifted 2×2×2 k-mesh.", "definitions": "Permittivities are relative and at fixed strain, stiffnesses are at fixed field, and piezoelectric constants are the proper ones. All are those of one domain, with no part from moving walls, hopping defects or a change of phase. Axis 3 is c, from a cation to the anion that it bonds along c, and the tensors are averaged about it. d33f = e33/C33 and e31f = e31 − e33·C13/C33 are a clamped film's, kt² = e33²/(e33² + ε₀·ε33·C33), and the sound speed is the longitudinal one at open circuit. Stiffnesses are the slopes of the stress in the strained state, and C13 is that of σ3. The effective polar frequency is that at which one vibration with all the Born charges' strength would give the ions' part of the permittivity. The shifts are means along axis 3, for a field or a strain along it, and linearity is tested only there. Coordinations are Hoppe's effective ones.", "known_errors": ["Mean errors of r²SCAN+rVV10 against measurements at room temperature, with marks that were set beforehand: undoped wurtzites' stiffness, 5% on 15 values (mark 10%); undoped wurtzites' piezoelectric constants, 17% on 6 values (mark 20%); undoped wurtzites' static permittivity, 8% on 5 values (mark 15%); d33 in wurtzite alloys other than AlScN, 57% on 4 values (mark 30%), which misses; their gain in d33, 37% on 6 changes with doping (mark 50%); wurtzites' optical permittivity, 12% on 11 values (mark 10%) and 37% on 5 changes with doping (mark 50%), which misses.", "For GaN alone, the sizes were off by these amounts: static permittivity +0 to +1% (2 values); stiffness −2 to +5% (5 values); optical permittivity +1% (1 value).", "Most alloys' measured values are films' or resonators', and laboratories differ by up to about half, so that error may not all be the method's. Strained films, GaN's piezoelectric constants and hosts other than AlN, GaN and ZnO weren't checked against measurements.", "Against denser k-meshes, in three alloys, the semilocal permittivities, stiffnesses and e33 moved by 0.2% at most, and the shears' e by under 2%.", "In 8 polar cells VASP, along our DFT code's patterns of shifts, differed on average by 12.6% in the ions' part of ε33, 1.2% in e33 and 0.3% in C33.", "In 12 nitride alloys, the standard deviation between two or three quasi-random arrangements was 0 to 8% in e33, 1 to 12% in d33f and 0 to 5% in ε33."], "phases": {"wurtzite": {"static_permittivity_33": {"r²SCAN+rVV10": 10.7, "r²SCAN": 10.8, "PBEsol": 11.32, "LDA": 10.86}, "static_permittivity_11": {"r²SCAN+rVV10": 9.38, "r²SCAN": 9.42, "PBEsol": 9.93, "LDA": 9.59}, "optical_permittivity_33": {"r²SCAN+rVV10": 5.7, "r²SCAN": 5.69, "PBEsol": 6.19, "LDA": 6.02}, "optical_permittivity_11": {"r²SCAN+rVV10": 5.41, "r²SCAN": 5.39, "PBEsol": 5.87, "LDA": 5.71}, "e33_C_per_m2": {"r²SCAN+rVV10": 0.67, "r²SCAN": 0.61, "PBEsol": 0.62, "LDA": 0.68}, "e31_C_per_m2": {"r²SCAN+rVV10": -0.62, "r²SCAN": -0.59, "PBEsol": -0.6, "LDA": -0.63}, "e15_C_per_m2": {"r²SCAN+rVV10": -0.42, "r²SCAN": -0.39, "PBEsol": -0.4, "LDA": -0.42}, "d33f_pm_per_V": {"r²SCAN+rVV10": 1.75, "r²SCAN": 1.6, "PBEsol": 1.69, "LDA": 1.74}, "e31f_C_per_m2": {"r²SCAN+rVV10": -0.83, "r²SCAN": -0.78, "PBEsol": -0.79, "LDA": -0.84}, "thickness_coupling_kt2_percent": {"r²SCAN+rVV10": 1.2, "r²SCAN": 1.0, "PBEsol": 1.0, "LDA": 1.2}, "C33_GPa": {"r²SCAN+rVV10": 385, "r²SCAN": 381, "PBEsol": 365, "LDA": 390}, "C11_GPa": {"r²SCAN+rVV10": 358, "r²SCAN": 356, "PBEsol": 338, "LDA": 359}, "C12_GPa": {"r²SCAN+rVV10": 162, "r²SCAN": 158, "PBEsol": 153, "LDA": 165}, "C13_GPa": {"r²SCAN+rVV10": 119, "r²SCAN": 115, "PBEsol": 113, "LDA": 123}, "C44_GPa": {"r²SCAN+rVV10": 82, "r²SCAN": 83, "PBEsol": 77, "LDA": 81}, "sound_speed_along_c_km_per_s": {"r²SCAN+rVV10": 7.6, "r²SCAN": 7.57, "PBEsol": 7.41, "LDA": 7.56}, "gap_eV": {"r²SCAN+rVV10": 2.5, "r²SCAN": 2.5, "PBEsol": 2.03, "LDA": 2.26, "HSE06": 3.39}, "lattice_constants_A": {"r²SCAN+rVV10": [3.157, 5.271], "r²SCAN": [3.164, 5.281], "PBEsol": [3.161, 5.281], "LDA": [3.131, 5.236]}, "what_explains_them_in_r²SCAN+rVV10": {"c_over_a": 1.67, "mean_u": 0.3727, "least_and_most_buckling_of_a_column_A": [0.57, 0.72], "volume_per_cation_site_A3": 22.74, "density_g_per_cm3": 6.754, "by_element": {"Ga": {"coordination": 4.0, "bond_A": 1.933, "bader_charge_e": 1.66, "born_charge_11_33_e": [2.63, 2.78], "shift_against_N_pm_per_MV_per_cm": 0.22, "shift_against_N_pm_per_percent_of_strain": 0.65}, "Lu": {"coordination": 4.0, "bond_A": 2.125, "bader_charge_e": 1.94, "born_charge_11_33_e": [2.85, 3.02], "shift_against_N_pm_per_MV_per_cm": 0.25, "shift_against_N_pm_per_percent_of_strain": 2.6}, "N": {"coordination": 3.9, "bond_A": 1.941, "bader_charge_e": -1.69, "born_charge_11_33_e": [-2.65, -2.8]}}, "mean_stress_in_the_plane_GPa": -8.5, "effective_polar_frequency_11_33_per_cm": [569, 536], "ions'_part_of_the_permittivity_33": {"linear": 5.0, "between fields of ±1 MV/cm": 5.0}, "with_the_ions_clamped": {"e33_C_per_m2": -0.94, "C33_GPa": 463}, "ions'_part_of_e33_C_per_m2": {"linear": 1.62, "between strains of ±0.5%": 1.62}}}}, "changes": {"from": "GaN with Lu on 8.33% of the cation sites, as a (0001) film at 0% biaxial strain", "the wurtzite phase's static permittivity along c": {"r²SCAN+rVV10": -0.41, "r²SCAN": -0.4, "PBEsol": -0.44, "LDA": -0.42, "methods_agree_on_the_sign": "yes"}, "the wurtzite phase's e33, in C/m²": {"r²SCAN+rVV10": -0.36, "r²SCAN": -0.36, "PBEsol": -0.36, "LDA": -0.37, "methods_agree_on_the_sign": "yes"}, "the wurtzite phase's d33 with its plane clamped, in pm/V": {"r²SCAN+rVV10": -1.28, "r²SCAN": -1.25, "PBEsol": -1.35, "LDA": -1.29, "methods_agree_on_the_sign": "yes"}, "the wurtzite phase's thickness coupling kt², in %": {"r²SCAN+rVV10": -1.9, "r²SCAN": -1.7, "PBEsol": -1.8, "LDA": -1.9, "methods_agree_on_the_sign": "yes"}, "the wurtzite phase's C33, in GPa": {"r²SCAN+rVV10": 43, "r²SCAN": 42, "PBEsol": 41, "LDA": 44, "methods_agree_on_the_sign": "yes"}}, "r²SCAN+rVV10_structure_of_the_wurtzite_phase": {"cell_A": [[9.47, 0.0, 0.0], [0.0, 10.935, 0.0], [0.0, 0.0, 10.542]], "fractional_positions": {"Ga": "0.9989 0.0017 0.0001; 0.1651 0.2503 0.9991; 0.0013 0.1671 0.2502; 0.1609 0.4157 0.2469; 0.9958 0.9997 0.4997; 0.1615 0.2513 0.4996; 0.9998 0.1670 0.7493; 0.1636 0.4173 0.7537; 0.9982 0.5006 0.9997; 0.1645 0.7496 0.0003; 0.0017 0.6670 0.2498; 0.1622 0.9158 0.2459; 0.9949 0.4988 0.5005; 0.1607 0.7526 0.4993; 0.0008 0.6653 0.7495; 0.1625 0.9157 0.7554; 0.3323 0.0001 0.0007; 0.5005 0.2472 0.0048; 0.3300 0.1701 0.2469; 0.5039 0.4107 0.2473; 0.5051 0.2464 0.4948; 0.3310 0.1629 0.7533; 0.3309 0.5017 0.0075; 0.4975 0.7516 0.9956; 0.3300 0.6740 0.2474; 0.5005 0.9197 0.2450; 0.5036 0.7530 0.5051; 0.3291 0.6703 0.7527; 0.5013 0.9170 0.7547; 0.6682 0.0006 0.9995; 0.8336 0.2493 0.9995; 0.6692 0.1647 0.2497; 0.8359 0.4120 0.2502; 0.6728 0.9979 0.4990; 0.8336 0.2490 0.4993; 0.6684 0.1610 0.7482; 0.8378 0.4154 0.7506; 0.6691 0.4983 0.0016; 0.8368 0.7524 0.9965; 0.8373 0.9200 0.2491; 0.6746 0.4984 0.5029; 0.8355 0.7507 0.5049; 0.6703 0.6692 0.7502; 0.8356 0.9175 0.7504", "Lu": "0.3338 0.0002 0.4987; 0.5013 0.4117 0.7544; 0.3313 0.5024 0.4896; 0.6665 0.6691 0.2509", "N": "0.0004 0.0039 0.1843; 0.1645 0.2512 0.1829; 0.9985 0.1646 0.4363; 0.1473 0.4105 0.4287; 0.0004 0.0013 0.6860; 0.1671 0.2505 0.6870; 0.9997 0.1671 0.9345; 0.1658 0.4174 0.9397; 0.9973 0.5013 0.1844; 0.1637 0.7499 0.1840; 0.9978 0.6642 0.4366; 0.1500 0.9126 0.4286; 0.0005 0.4992 0.6863; 0.1639 0.7523 0.6859; 0.0004 0.6657 0.9341; 0.1645 0.9164 0.9402; 0.3304 0.0022 0.1886; 0.5010 0.2446 0.1878; 0.3310 0.1828 0.4290; 0.5187 0.4101 0.4326; 0.3305 0.9959 0.7025; 0.4993 0.2308 0.6781; 0.3329 0.1677 0.9387; 0.4976 0.4162 0.9565; 0.3329 0.5014 0.1963; 0.4863 0.7584 0.1764; 0.3335 0.6881 0.4307; 0.5175 0.9116 0.4283; 0.3214 0.5068 0.6916; 0.4992 0.7506 0.6913; 0.3309 0.6667 0.9378; 0.5010 0.9189 0.9384; 0.6692 0.9999 0.1840; 0.8352 0.2473 0.1853; 0.6711 0.1626 0.4345; 0.8344 0.4139 0.4354; 0.6685 0.9957 0.6854; 0.8327 0.2491 0.6856; 0.6666 0.1671 0.9348; 0.8340 0.4152 0.9354; 0.6704 0.4870 0.1830; 0.8481 0.7586 0.1793; 0.6683 0.6658 0.4541; 0.8348 0.9142 0.4353; 0.6811 0.5055 0.6856; 0.8370 0.7523 0.6895; 0.6674 0.6667 0.9385; 0.8339 0.9186 0.9347"}}, "run_times": ["one phase's search with PET-MAD, and its r²SCAN+rVV10 relaxations in our DFT code (96 atoms): 175 s on 4 vCPUs (AMD EPYC).", "one phase's search with PET-MAD, and its r²SCAN+rVV10 relaxations in our DFT code (96 atoms): 116 s on 8 vCPUs (AMD EPYC).", "one phase's r²SCAN+rVV10 relaxations in our DFT code as a clamped film, with starts and steps from PET-MAD (96 atoms): 93 s on 8 vCPUs (AMD EPYC).", "r²SCAN+rVV10 relaxations and responses to fields and strains, for 1 phase, in our DFT code (96 atoms): 6,320 s on 16 vCPUs (Intel Xeon 6975P-C).", "the phases relaxed again in r²SCAN, in our DFT code, with steps from PET-MAD (96 atoms): 306 s on 8 vCPUs (AMD EPYC).", "r²SCAN relaxations and responses to fields and strains, for 1 phase, in our DFT code (96 atoms): 6,642 s on 16 vCPUs (Intel Xeon).", "the phases relaxed again in PBEsol, in our DFT code, with steps from PET-MAD (96 atoms): 125 s on 8 vCPUs (AMD EPYC).", "PBEsol relaxations and responses to fields and strains, for 1 phase, in our DFT code (96 atoms): 4,167 s on 16 vCPUs (Intel Xeon).", "the phases relaxed again in LDA, in our DFT code, with steps from PET-MAD (96 atoms): 189 s on 8 vCPUs (Intel Xeon).", "LDA relaxations and responses to fields and strains, for 1 phase, in our DFT code (96 atoms): 3,951 s on 16 vCPUs (AMD EPYC).", "HSE06 single points in our DFT code, with a search for lower electronic states (96 atoms): 214 s on 16 vCPUs (AMD EPYC)."]}